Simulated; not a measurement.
{"formula": "Cs3HgCd2Br9", "space_group": "P-3m1", "property": "relaxed structure and formation energy", "method": {"name": "r²SCAN+rVV10", "program": "dft"}, "notes": ["A learned potential took the relaxation's first steps, and DFT finished it. No distortion of lower symmetry was looked for, except any that an order of spins or orbitals brings, so the crystal may be unstable against one.", "The values with spin–orbit coupling rest on a further run, with no atom moved. All the others leave it out.", "The hull is built from a list of measured and predicted phases of these elements, in the same method. Most of those were relaxed by a learned potential and then loosely by DFT, which in a few left the potential's cell as it was.", "A label such as Cs1 counts that element's sites, in the structure's order.", "The formation energy is relative to bcc Cs, solid Hg, hcp Cd and solid Br₂.", "Our list of phases has no other structure of this formula, so none was compared."], "caution": "Some of these results are doubtful; see the notes after them.", "structure": {"cell": {"a": 7.796, "c": 9.55}, "sites": [["Cs", "1a", 0, 0, 0], ["Cs", "2d", "1/3", "2/3", 0.3342], ["Hg", "1b", 0, 0, 0.5], ["Cd", "2d", "1/3", "2/3", 0.8354], ["Br", "3e", 0.5, 0, 0], ["Br", "6i", 0.1678, 0.8322, 0.6687]], "relaxed_in": "r²SCAN+rVV10", "before_relaxation": {"source": "a calculated one from the Alexandria database", "space_group": "P-3m1", "cell": {"a": 7.962, "c": 9.762}, "sites": [["Cs", "1a", 0, 0, 0], ["Cs", "2d", "1/3", "2/3", 0.334], ["Hg", "1b", 0, 0, 0.5], ["Cd", "2d", "1/3", "2/3", 0.8357], ["Br", "3e", 0.5, 0, 0], ["Br", "6i", 0.168, 0.832, 0.6684]]}}, "values": {"formation_energy_eV_per_atom": -1.373, "energy_above_hull_meV_per_atom": 21, "cohesive_energy_eV_per_atom": 2.64, "band_gap_eV": 0.51, "gap_is_direct": false, "least_direct_gap_eV": 0.79, "density_g_per_cm3": 5.1, "volume_Å3_per_atom": 33.51, "magnetic_order": "none", "formation_energy_with_spin_orbit_eV_per_atom": -1.369, "band_gap_with_spin_orbit_eV": 0.45, "least_direct_gap_with_spin_orbit_eV": 0.66, "dimensions_of_bonding": 3, "is_polar": false, "nearest_neighbours_Å": {"Cd–Br": 2.74, "Hg–Br": 2.78, "Cs–Br": 3.89}, "neighbours": {"Cs1": "12 Br (6 at 3.89 and 6 at 3.90 Å) [CsBr₁₂ cuboctahedron]", "Cs2": "12 Br (9 at 3.90 and 3 at 3.91 Å) [CsBr₁₂ cuboctahedron]", "Hg": "6 Br at 2.78 Å [HgBr₆ octahedron]", "Cd": "6 Br (3 at 2.74 and 3 at 2.75 Å) [CdBr₆ octahedron]", "Br1": "2 Cd at 2.75 Å (180° apart) and 4 Cs (2 at 3.90 and 2 at 3.91 Å)", "Br2": "1 Cd at 2.74 Å, 1 Hg at 2.78 Å (Cd–Br–Hg 180°) and 4 Cs (1 at 3.89 and 3 at 3.90 Å)"}, "lowest_mixture_of_other_formulas": [{"formula": "CsCdBr3", "space_group": "P6_3/mmc", "share_of_atoms": 0.667, "formation_energy_eV_per_atom": -1.498, "structure_is_from": "the Materials Project"}, {"formula": "CsHgBr3", "space_group": "C2/c", "share_of_atoms": 0.333, "formation_energy_eV_per_atom": -1.186, "structure_is_from": "the Materials Project"}], "energy_above_that_mixture_meV_per_atom": 21}, "notes_on_the_results": {"notes": ["With a gap as narrow as this crystal's, r²SCAN+rVV10 can put the wrong valley lowest, as it does in Ge.", "Through its 6 Br, Hg shares corners with 6 Cd. Through its 6 Br, Cd shares corners with 3 Hg and 3 Cd (Cd–Br–Cd 180°). That count leaves out Cs.", "No moments survive from a start with parallel spins.", "The band gap is indirect, from A to Γ. The least direct gap lies at Γ.", "At its size, the gap in r²SCAN+rVV10 is typically 20 to 40% too narrow, by our tests, and can be under half the real one."], "on_the_method": {"known_error": "On compounds with a large volume per atom in our tests, it missed measured formation enthalpies by 0.06 eV per atom and volumes by 1.7% on average. Its competing phases and elements may have used any of our builds. Put on one zero, their energies agreed within 0.13 meV per atom in nine of ten, but about one magnetic run in fifty ended in another state."}}, "run_times": {"relaxation_and_ground_state": ["The learned potential PET-MAD, first guess at the structure, which DFT may not use (15 atoms): 19 s on 4 vCPUs (Intel Xeon).", "r²SCAN+rVV10 single point, 3 runs (15 atoms): from 18 s (36 k-points) to 36 s (100 k-points) on 4 vCPUs (Intel Xeon), summing to 85 s.", "r²SCAN+rVV10 single point (15 atoms, 144 k-points): 8 s on 16 vCPUs (Intel Xeon).", "r²SCAN+rVV10 relaxation (15 atoms, 36 k-points, 4 steps): 45 s on 16 vCPUs (Intel Xeon).", "r²SCAN+rVV10 single point with band energies (15 atoms, 4×4×4 k-mesh, bands at 38 k-points): 11 s on 16 vCPUs (Intel Xeon).", "r²SCAN+rVV10 single point with band energies (15 atoms, 4×4×4 k-mesh, bands at 6 k-points): 27 s on 4 vCPUs (Intel Xeon).", "r²SCAN+rVV10+SOC single point with band energies (15 atoms, 36 k-points, bands at 9 k-points): 22 s on 16 vCPUs (Intel Xeon).", "Together these used 32 vCPU-minutes."]}}